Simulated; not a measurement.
{"material": "Ca3Ir4Ge4", "space_group": "I-43m (217)", "method": "Plane-wave PAW DFT in our DFT code, on a perfect, fully ordered crystal, which may really be disordered, or stable only at another pressure or temperature. The main method, r²SCAN, relaxed it at 0 K within its space group, and searched its primitive cell for a lower electronic or magnetic state. Its Fermi surface is in r²SCAN, PBEsol, LAK (the meta-GGA of Lebeda, Aschebrock and Kümmel), HSE06 and r²SCAN with spin–orbit coupling, all from that structure and any moments, with no further search. Spin–orbit coupling is left out unless it's named. The interpolated bands were cut into sheets at a row of energies, for a thermal mean at 295 K, and Chambers's formula was summed over the electrons' semiclassical orbits on them, without magnetic breakdown. Except in any section on phonons, the scattering isn't calculated. Every state is assumed to have either the same mean free path λ or the same relaxation time, whose size then cancels from the weak-field Hall coefficient. In r²SCAN with spin–orbit coupling the sheets are the program's coarser ones, since the run with the usual ones failed. The Hall tensors for assumed scattering in r²SCAN with spin–orbit coupling, at 295 K, and any bands' parts of them, come instead from further runs, in which our own code summed the weak-field limit of Chambers's formula over the sheets' triangles, with no orbits. Those sheets were cut at the usual accuracy. In r²SCAN with spin–orbit coupling that sum took a denser row of energies, since its terms change sharply with energy.", "definitions": "The Hall tensor R is that of E = (R B) × J, and is negative for electrons. Its mean is a third of its trace. The Hall density is 1/|eR|, from that mean, and counts the carriers only for a single round pocket. ρλ is the resistivity times an equal path, and its mean is that of the mean conductivity. The Hall mobility is the size of the mean R over the mean resistivity, so in an anisotropic metal it mixes directions. It's left out where the anisotropy is extreme, or puts it above the mobility for every choice of axes. The ballistic conductance is per area of the named plane. x lies along a, y in the plane of a and b, and z at right angles to both.", "tests": "Our tests, as shares of a Hall tensor's largest component (or of 0.5e-10 m³/C, if that is more), for assumed scattering: in the main method, finer meshes and sheets moved about 4,000 metals' tensors at 0 K by a median 0.3%, about one in 100 by over 10%, and the worst by 56%. Our own sum over the triangles stands in for the orbits where the usual sheets failed, where ρλ differs over tenfold between directions, or where the tensors at 0 and 295 K lie very far apart. In PBEsol, VASP with BoltzTraP2 repeated 131 cells of up to 8 atoms within a median 2.5% for equal paths and 5% for equal times, though a tenth were over about 20% off, and the worst 73%. The finer settings moved the mean transverse magnetoresistance at 100 T nm by a median 0.3% of itself and up to 20%, where it's over 0.001%. HSE06's k-mesh is twice as coarse as the others', and neither it nor the phonons' meshes were tested.", "lab_check": "Our Hall coefficients missed their lab check, which was fixed beforehand for equal paths. In 15 nonmagnetic compounds at room temperature, two of them silicides and none an aluminide, the main method's differed from the measured ones by a median 59%, with one sign wrong, and 5 of 14 elements' signs were wrong too. For equal times the compounds' differed by 57%, with no sign wrong. With the phonons' own scattering they differed by 39%, with no sign wrong, in the 14 that gave a value. Most of the measurements are of films or were read off figures, and three doubtful ones were left out. Other studies of three of our worst misses, which we looked for only afterwards, differ from those used by up to tenfold and lie nearer to ours, so these figures may overstate our errors up to twofold.", "doubts": ["Some of these results are doubtful; see the notes after them."], "with_the_phonons'_scattering": "Its phonons weren't calculated, so its stability is unchecked too.", "Hall_coefficient_at_295_K_for_assumed_scattering_1e-10_m3_C": {"r²SCAN": {"equal_mean_free_paths": -2.03, "equal_relaxation_times": -20.8}, "PBEsol": {"equal_mean_free_paths": -2.34, "equal_relaxation_times": -20.4}, "LAK": {"equal_mean_free_paths": -2.42, "equal_relaxation_times": -21.3}, "HSE06": {"equal_mean_free_paths": -2.44, "equal_relaxation_times": -16.0}, "r²SCAN with spin–orbit coupling": {"equal_mean_free_paths": 0.294, "equal_relaxation_times": -14.7}}, "its_mean_for_equal_paths": {"sign": "The methods disagree on its sign.", "range_across_methods_1e-10_m3_C": 2.73, "as_percent_of_their_mean_size": 140.0, "equal_times_give_the_opposite_sign_in": ["r²SCAN with spin–orbit coupling"]}, "from_that_mean": {"r²SCAN": {"sign": "as of electrons", "Hall_density_1e22_per_cm3": 3.08, "Hall_density_per_atom": 0.61, "Hall_mobility_for_each_nm_of_path_cm2_V_s": 0.667}, "PBEsol": {"sign": "as of electrons", "Hall_density_1e22_per_cm3": 2.67, "Hall_density_per_atom": 0.528, "Hall_mobility_for_each_nm_of_path_cm2_V_s": 0.784}, "LAK": {"sign": "as of electrons", "Hall_density_1e22_per_cm3": 2.58, "Hall_density_per_atom": 0.511, "Hall_mobility_for_each_nm_of_path_cm2_V_s": 0.8}, "HSE06": {"sign": "as of electrons", "Hall_density_1e22_per_cm3": 2.56, "Hall_density_per_atom": 0.507, "Hall_mobility_for_each_nm_of_path_cm2_V_s": 0.871}}, "by_band_in_r²SCAN_for_equal_paths": {"about": "The bands near the Fermi level, upwards in energy, but for those with next to no part. Two that a screw axis sticks together on a face of the zone count as one.", "bands": [{"percent_of_the_conductivity": 0.1, "part_of_the_mean_Hall_coefficient_1e-10_m3_C": 0.21}, {"percent_of_the_conductivity": 57.8, "part_of_the_mean_Hall_coefficient_1e-10_m3_C": 8.11}, {"percent_of_the_conductivity": 42.0, "part_of_the_mean_Hall_coefficient_1e-10_m3_C": -10.4}]}, "magnetoresistance": {"about": "The rise of the resistivity in a field, in % and to no finer than 0.001, for equal paths. It depends only on the field times the path. A mean is over fields and currents along x, y and z. These values have no lab check.", "transverse_mean": {"r²SCAN": {"100 T nm": 2.4, "1000 T nm": 65.0}, "PBEsol": {"100 T nm": 2.3, "1000 T nm": 62.0}, "LAK": {"100 T nm": 2.3, "1000 T nm": 64.0}, "HSE06": {"100 T nm": 2.0, "1000 T nm": 59.0}, "r²SCAN with spin–orbit coupling": {"100 T nm": 3.4, "1000 T nm": 70.0}}, "longitudinal_mean": {"r²SCAN": {"100 T nm": 1.5, "1000 T nm": 29.0}, "PBEsol": {"100 T nm": 1.4, "1000 T nm": 28.0}, "LAK": {"100 T nm": 1.5, "1000 T nm": 30.0}, "HSE06": {"100 T nm": 1.3, "1000 T nm": 25.0}, "r²SCAN with spin–orbit coupling": {"100 T nm": 1.8, "1000 T nm": 27.0}}}, "Fermi_surface": {"r²SCAN": {"rho_lambda_1e-16_ohm_m2": 30.4, "mean_speed_1e5_m_s": 2.86, "ballistic_conductance_1e15_S_m2": {"(001)": 0.244, "(110)": 0.245, "(111)": 0.248}}, "PBEsol": {"rho_lambda_1e-16_ohm_m2": 29.9, "mean_speed_1e5_m_s": 2.7, "ballistic_conductance_1e15_S_m2": {"(001)": 0.249, "(110)": 0.25, "(111)": 0.252}}, "LAK": {"rho_lambda_1e-16_ohm_m2": 30.2, "mean_speed_1e5_m_s": 2.85, "ballistic_conductance_1e15_S_m2": {"(001)": 0.245, "(110)": 0.247, "(111)": 0.249}}, "HSE06": {"rho_lambda_1e-16_ohm_m2": 28.0, "mean_speed_1e5_m_s": 3.26, "ballistic_conductance_1e15_S_m2": {"(001)": 0.263, "(110)": 0.268, "(111)": 0.269}}, "r²SCAN with spin–orbit coupling": {"rho_lambda_1e-16_ohm_m2": 33.1, "mean_speed_1e5_m_s": 2.56, "ballistic_conductance_1e15_S_m2": {"(001)": 0.225, "(110)": 0.227, "(111)": 0.226}}}, "at_0_K": {"Hall_coefficient_1e-10_m3_C": {"r²SCAN": {"equal_mean_free_paths": 0.207, "equal_relaxation_times": -21.8}}, "largest_change_of_a_component_with_finer_meshes_and_sheets_in_r²SCAN": {"equal_mean_free_paths": {"1e-10_m3_C": 0.003, "percent_of_the_largest_component": 1.5}, "equal_relaxation_times": {"1e-10_m3_C": 0.017, "percent_of_the_largest_component": 0.1}}}, "copper_calculated_likewise": {"Hall_coefficient_at_295_K_1e-10_m3_C": {"with_the_phonons'_scattering": {"r²SCAN": -0.399, "PBEsol": -0.389, "RPBE": -0.477}, "equal_mean_free_paths": {"r²SCAN": -0.357, "PBEsol": -0.358, "LAK": -0.35, "HSE06": -0.375}, "equal_relaxation_times": {"r²SCAN": -0.452, "PBEsol": -0.453, "LAK": -0.444, "HSE06": -0.472}}, "transverse_magnetoresistance_at_100_T_nm_percent": {"r²SCAN": 0.027, "PBEsol": 0.027, "LAK": 0.027, "HSE06": 0.028}}, "structure_in_r²SCAN": {"conventional_cell": {"lengths_A": [7.583, 7.583, 7.583], "angles_deg": [90.0, 90.0, 90.0]}, "primitive_vectors_A": [[-3.7915, 3.7915, 3.7915], [3.7915, -3.7915, 3.7915], [3.7915, 3.7915, -3.7915]], "fractional_sites": [["Ca", 0.0, 0.5, 0.5], ["Ca", 0.5, 0.0, 0.5], ["Ca", 0.5, 0.5, 0.0], ["Ir", 0.269, 0.269, 0.269], ["Ir", 0.0, 0.0, 0.731], ["Ir", 0.0, 0.731, 0.0], ["Ir", 0.731, 0.0, 0.0], ["Ge", 0.6262, 0.6262, 0.6262], ["Ge", 0.0, 0.0, 0.3738], ["Ge", 0.0, 0.3738, 0.0], ["Ge", 0.3738, 0.0, 0.0]]}, "notes_on_the_results": {"doubts": ["In HSE06 the program warned of a possible lower state, with a gap or unpaired spins, though true metals can get that warning too. None was searched for.", "In r²SCAN its bands' parts of the mean Hall coefficient for equal paths nearly cancel, so unequal scattering could change even its sign."]}, "run_times": ["r²SCAN relaxation of the crystal, with a search for lower electronic states, in our DFT code (11 atoms): 221 s on 32 vCPUs (Intel Xeon).", "r²SCAN Fermi sheets at 295 K, with their orbits in a magnetic field, in our DFT code (11 atoms): 214 s on 16 vCPUs (Intel Xeon).", "r²SCAN Fermi sheets at 0 K, with their orbits in a magnetic field, in our DFT code, 2 runs (11 atoms): 34 to 109 s each on 16 vCPUs (Intel Xeon).", "PBEsol Fermi sheets at 295 K, with their orbits in a magnetic field, in our DFT code (11 atoms): 121 s on 16 vCPUs (Intel Xeon).", "LAK Fermi sheets at 295 K, with their orbits in a magnetic field, in our DFT code (11 atoms): 256 s on 16 vCPUs (Intel Xeon).", "HSE06 Fermi sheets at 295 K, with their orbits in a magnetic field, in our DFT code (11 atoms): 257 s on 16 vCPUs (Intel Xeon).", "r²SCAN with spin–orbit coupling Fermi sheets at 295 K, with their orbits in a magnetic field, in our DFT code, in which at least one calculation stopped for want of memory: 372 s on 16 vCPUs (Intel Xeon).", "r²SCAN with spin–orbit coupling Fermi sheets at 295 K, with their orbits in a magnetic field, in our DFT code (11 atoms): 79 s on 16 vCPUs (AMD EPYC).", "r²SCAN with spin–orbit coupling Fermi sheets at 295 K, for the sum over their triangles, in our DFT code, 2 runs (11 atoms): 765 to 2,694 s each on 16 vCPUs (AMD EPYC)."]}